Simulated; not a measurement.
{"material": "amorphous Y₂Zr₂O₇ on Si₃Ge", "family": "amorphous insulators on silicon, germanium and other cubic channels", "design": {"channel": "Si3Ge", "host": "Zr", "guest": "Y", "share": 0.5, "nitrogen": 0}, "what": "one cell of amorphous Y₂Zr₂O₇", "formula": "Y18Zr18O63", "method": "Quenched from the melt with the learned potential PET-MAD, which also gave the vibrations, and relaxed with its cell in r²SCAN (our DFT code). The gap with vibrations is from one snapshot, so its difference from the gap at rest is noisy. A gap is at Γ. It passes over one filled level for every 20 anions, and up to as many empty ones that are spread over fewer than ten atoms. The optical permittivity is from r²SCAN in VASP.", "check_against_measurements": {"summary": "This method failed its check, against internal photoemission from one group on 12 channels and photoemission from seven groups on silicon. Between channels, a change in the insulator's conduction edge over the channel's valence edge was 0.68 eV off (root mean square), where 0.5 was allowed and predicting no change gives 0.70. A change of insulator was 0.69 eV off for electrons, against 0.64, and 0.87 for holes, against 0.92. Without silica, both were about twice as far off as predicting no change. Against internal photoemission, the conduction edges of insulators other than silica lay 0.5 eV too low on silicon, on average, and 0.5 eV too high on germanium. Barriers for holes were 0.7 eV too high on average, and Al₂O₃'s and HfO₂'s on silicon 0.9 to 2.3 eV too high. Nine of the alloy channels weren't compared, SiGe among them. The channel's gap, which the barrier for electrons subtracts, is unchecked, as are the density, the permittivity and the bonds.", "properties": {}}, "caveats": ["By our own rule, a cell is partly crystallised if its cations' strongest Bragg peak is over half a perfect crystal's. Glassy ones have 0.15 to 0.4 of it, and some lie between.", "The hybrid's gaps of these glasses can miss those of real films by about 2 eV either way. Silica's is 9.9 eV against a measured 8.9 (Afanas'ev and Stesmans, 2000)."], "quench_ps": 14.1, "partly_crystallised": false, "density_g_cm3": 5.109, "optical_permittivity_zz": 4.058, "gap_ev": {"r2scan": 4.194, "hse06": 5.228, "dielectric_dependent_pbe0": 5.953, "dielectric_dependent_pbe0_with_vibrations": 5.486}, "cations": {"Y": {"anions_around": 6.667, "median_bond_angstrom": 2.301}, "Zr": {"anions_around": 6.111, "median_bond_angstrom": 2.106}}, "largest_force_left_ev_angstrom": 0.038, "structure_from_learned_potential": {"lattice_angstrom": [[11.145, 0.0, 0.0], [0.0, 11.145, 0.0], [0.0, 0.0, 11.145]], "sites_fractional": [["Zr", 0.4902, 0.3136, 0.4431], ["Zr", 0.5157, 0.1816, 0.7063], ["O", 0.8901, 0.3254, 0.6027], ["Y", 0.2092, 0.3367, 0.2423], ["Y", 0.463, 0.704, 0.8559], ["O", 0.3443, 0.5499, 0.9215], ["Zr", 0.4475, 0.5421, 0.2515], ["Y", 0.7566, 0.0899, 0.2498], ["O", 0.2349, 0.1499, 0.1828], ["O", 0.2057, 0.8929, 0.2511], ["Zr", 0.7263, 0.9896, 0.757], ["O", 0.395, 0.0411, 0.0214], ["O", 0.2821, 0.5156, 0.1846], ["Y", 0.746, 0.2427, 0.9508], ["O", 0.4056, 0.7221, 0.2252], ["O", 0.0282, 0.5373, 0.1389], ["O", 0.8192, 0.7087, 0.0419], ["Zr", 0.9631, 0.3742, 0.1045], ["O", 0.9613, 0.7575, 0.6264], ["O", 0.1264, 0.1978, 0.4399], ["Y", 0.335, 0.942, 0.7155], ["Zr", 0.5663, 0.979, 0.9932], ["O", 0.9519, 0.8449, 0.8735], ["O", 0.697, 0.9324, 0.126], ["O", 0.5486, 0.0331, 0.8169], ["O", 0.3922, 0.2833, 0.0266], ["O", 0.4264, 0.1434, 0.5385], ["O", 0.4888, 0.5722, 0.6996], ["Y", 0.2266, 0.229, 0.6109], ["O", 0.3372, 0.1383, 0.7609], ["Zr", 0.996, 0.3291, 0.4456], ["O", 0.0868, 0.5515, 0.8665], ["Y", 0.2919, 0.8735, 0.0693], ["O", 0.0979, 0.1997, 0.7841], ["Y", 0.0191, 0.6179, 0.3134], ["Zr", 0.78, 0.1906, 0.5737], ["Zr", 0.5287, 0.0109, 0.443], ["Zr", 0.8529, 0.8901, 0.0295], ["O", 0.787, 0.4188, 0.1142], ["Y", 0.5854, 0.8169, 0.2362], ["O", 0.4456, 0.9728, 0.278], ["O", 0.2078, 0.6966, 0.6585], ["Zr", 0.1852, 0.5462, 0.0233], ["Zr", 0.7358, 0.5595, 0.3813], ["Y", 0.4396, 0.159, 0.1829], ["Zr", 0.017, 0.0412, 0.8184], ["O", 0.4828, 0.34, 0.7762], ["O", 0.291, 0.9093, 0.5156], ["O", 0.6369, 0.0573, 0.5944], ["O", 0.1635, 0.7075, 0.418], ["O", 0.1468, 0.3535, 0.0427], ["O", 0.6239, 0.3062, 0.5744], ["O", 0.0069, 0.2709, 0.2438], ["O", 0.1301, 0.9381, 0.7106], ["O", 0.8369, 0.5196, 0.7607], ["O", 0.5741, 0.4622, 0.3743], ["Zr", 0.5171, 0.6875, 0.5671], ["Y", 0.9928, 0.4013, 0.7717], ["O", 0.127, 0.0143, 0.9575], ["O", 0.4793, 0.8131, 0.6887], ["Zr", 0.3182, 0.8073, 0.3638], ["O", 0.167, 0.723, 0.0313], ["O", 0.6819, 0.6062, 0.5483], ["O", 0.4947, 0.8201, 0.035], ["O", 0.7323, 0.8359, 0.6636], ["O", 0.7052, 0.8782, 0.9014], ["O", 0.7032, 0.2024, 0.7652], ["O", 0.8843, 0.4655, 0.3695], ["O", 0.3483, 0.3705, 0.5358], ["O", 0.6279, 0.1443, 0.0829], ["O", 0.6494, 0.6307, 0.2313], ["O", 0.6472, 0.6314, 0.8807], ["O", 0.5756, 0.1659, 0.3471], ["O", 0.8753, 0.0515, 0.6608], ["O", 0.0119, 0.9278, 0.4394], ["O", 0.8476, 0.056, 0.9097], ["O", 0.4029, 0.335, 0.2824], ["Y", 0.8358, 0.8573, 0.4958], ["Y", 0.2352, 0.177, 0.9611], ["O", 0.3917, 0.6233, 0.4431], ["O", 0.1194, 0.4591, 0.3837], ["O", 0.6974, 0.9529, 0.3729], ["O", 0.6483, 0.4091, 0.9223], ["Y", 0.6546, 0.46, 0.7195], ["O", 0.9256, 0.3091, 0.9402], ["Y", 0.8178, 0.711, 0.7923], ["Y", 0.0836, 0.0503, 0.2874], ["Zr", 0.1108, 0.8284, 0.5579], ["Y", 0.1256, 0.7476, 0.8333], ["O", 0.5237, 0.512, 0.0895], ["O", 0.1121, 0.3908, 0.6091], ["O", 0.8521, 0.1846, 0.4098], ["O", 0.514, 0.8225, 0.4337], ["Y", 0.2328, 0.539, 0.5399], ["O", 0.306, 0.83, 0.8687], ["O", 0.8459, 0.7062, 0.3678], ["Zr", 0.4624, 0.4136, 0.9414], ["Zr", 0.6997, 0.5638, 0.046], ["O", 0.9214, 0.9991, 0.1705]]}, "structure_after_r2scan": {"lattice_angstrom": [[11.267, 0.019, -0.069], [0.019, 11.148, -0.264], [-0.069, -0.264, 11.006]], "sites_fractional": [["Zr", 0.4934, 0.3189, 0.443], ["Zr", 0.5154, 0.1801, 0.7028], ["O", 0.8974, 0.3177, 0.607], ["Y", 0.2126, 0.3394, 0.2456], ["Y", 0.4554, 0.6945, 0.8551], ["O", 0.3392, 0.5408, 0.9187], ["Zr", 0.4516, 0.5455, 0.2557], ["Y", 0.7559, 0.0915, 0.2453], ["O", 0.2388, 0.1505, 0.1811], ["O", 0.2133, 0.8949, 0.2609], ["Zr", 0.7216, 0.9897, 0.7512], ["O", 0.3961, 0.0348, 0.0143], ["O", 0.2859, 0.516, 0.1889], ["Y", 0.746, 0.2436, 0.952], ["O", 0.4072, 0.7258, 0.2247], ["O", 0.0316, 0.5395, 0.1452], ["O", 0.8072, 0.7112, 0.0528], ["Zr", 0.9662, 0.3752, 0.1053], ["O", 0.9541, 0.757, 0.6131], ["O", 0.1264, 0.1953, 0.4383], ["Y", 0.3322, 0.9392, 0.728], ["Zr", 0.5677, 0.9752, 0.9879], ["O", 0.9438, 0.8331, 0.8705], ["O", 0.6954, 0.9352, 0.1211], ["O", 0.5491, 0.0364, 0.8139], ["O", 0.3914, 0.2802, 0.0234], ["O", 0.4275, 0.1486, 0.5312], ["O", 0.4819, 0.5738, 0.6836], ["Y", 0.2305, 0.2297, 0.6087], ["O", 0.3391, 0.1382, 0.7577], ["Zr", 0.9986, 0.328, 0.4483], ["O", 0.086, 0.5531, 0.8731], ["Y", 0.3101, 0.868, 0.0849], ["O", 0.099, 0.1977, 0.7821], ["Y", 0.0155, 0.6158, 0.3255], ["Zr", 0.7803, 0.1914, 0.573], ["Zr", 0.53, 0.0172, 0.4335], ["Zr", 0.8487, 0.8848, 0.0255], ["O", 0.7914, 0.425, 0.1134], ["Y", 0.5902, 0.8158, 0.2306], ["O", 0.4543, 0.9751, 0.263], ["O", 0.2012, 0.6974, 0.6664], ["Zr", 0.1859, 0.5475, 0.0293], ["Zr", 0.7379, 0.5603, 0.3878], ["Y", 0.4426, 0.1608, 0.1772], ["Zr", 0.0106, 0.047, 0.8179], ["O", 0.4817, 0.3433, 0.7696], ["O", 0.2868, 0.9066, 0.5274], ["O", 0.6338, 0.0596, 0.5892], ["O", 0.167, 0.7041, 0.4217], ["O", 0.1473, 0.3532, 0.0445], ["O", 0.6287, 0.3076, 0.5728], ["O", 0.008, 0.2736, 0.2434], ["O", 0.1263, 0.9344, 0.7205], ["O", 0.8371, 0.5153, 0.7651], ["O", 0.5749, 0.4682, 0.3826], ["Zr", 0.5283, 0.6976, 0.5693], ["Y", 0.9948, 0.4001, 0.7756], ["O", 0.1114, 0.0226, 0.9604], ["O", 0.478, 0.8123, 0.7003], ["Zr", 0.3175, 0.8015, 0.3733], ["O", 0.1753, 0.7242, 0.0415], ["O", 0.6907, 0.6069, 0.5616], ["O", 0.5027, 0.8149, 0.0327], ["O", 0.7213, 0.8371, 0.6448], ["O", 0.7028, 0.8742, 0.89], ["O", 0.7025, 0.2015, 0.7632], ["O", 0.8857, 0.4654, 0.381], ["O", 0.346, 0.3701, 0.5293], ["O", 0.6277, 0.1454, 0.0779], ["O", 0.6445, 0.6275, 0.2395], ["O", 0.6426, 0.6262, 0.8717], ["O", 0.5781, 0.1715, 0.3432], ["O", 0.8695, 0.0446, 0.652], ["O", 0.0184, 0.9262, 0.4379], ["O", 0.842, 0.0542, 0.905], ["O", 0.4086, 0.34, 0.2791], ["Y", 0.8392, 0.8715, 0.4883], ["Y", 0.2324, 0.1741, 0.9621], ["O", 0.3951, 0.6284, 0.4424], ["O", 0.1201, 0.4585, 0.3894], ["O", 0.6964, 0.9549, 0.366], ["O", 0.6451, 0.4063, 0.9239], ["Y", 0.6499, 0.4632, 0.7232], ["O", 0.9261, 0.3036, 0.939], ["Y", 0.8133, 0.7082, 0.766], ["Y", 0.0861, 0.047, 0.2848], ["Zr", 0.1078, 0.8275, 0.5625], ["Y", 0.1238, 0.7498, 0.8457], ["O", 0.5212, 0.5211, 0.0846], ["O", 0.116, 0.3916, 0.613], ["O", 0.8529, 0.181, 0.4078], ["O", 0.5104, 0.83, 0.4353], ["Y", 0.2399, 0.5398, 0.5454], ["O", 0.3054, 0.827, 0.8784], ["O", 0.8417, 0.7064, 0.3682], ["Zr", 0.4592, 0.4097, 0.9426], ["Zr", 0.6972, 0.5634, 0.043], ["O", 0.9194, 0.9943, 0.1706]]}, "run_times": ["r²SCAN and HSE06 on the channel's crystal in our DFT code (8 atoms): 120 s on 16 vCPUs (Intel Xeon).", "melt, quench and vibrations of the glass with PET-MAD, 6 runs (99 atoms): 1,968 to 2,516 s each on 4 vCPUs (AMD EPYC).", "r²SCAN relaxation of the glass in our DFT code, 6 runs (99 atoms): 97 to 996 s each on 16 vCPUs (AMD EPYC, Intel Xeon).", "levels of the glass in our DFT code, once with HSE06 and twice with dielectric-dependent PBE0, 6 runs (99 atoms): 216 to 471 s each on 16 vCPUs (AMD EPYC, Intel Xeon).", "melt and quench of the insulator on the channel with PET-MAD, 10 runs (214 atoms): 578 to 1,156 s each on 16 vCPUs (AMD EPYC, Intel Xeon).", "r²SCAN relaxation of the stack in our DFT code, 10 runs (214 atoms): 105 to 393 s each on 16 vCPUs (AMD EPYC, Intel Xeon)."]}